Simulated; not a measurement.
{"formula": "Cs2K3PuO6", "space_group": "C2/m", "property": "relaxed structure and formation energy", "method": {"name": "r²SCAN+U (U = 1 eV on Pu)", "program": "dft", "known_error": "On 18 oxides and halides of Np and Pu in our tests, each left out of the fit of its elements' energies, it missed measured formation enthalpies by 0.04 eV per atom on average, but, partly against estimated enthalpies, it put some halides 0.05 to 0.27 too low."}, "notes": ["A learned potential took the relaxation's first steps, and DFT finished it. No distortion of lower symmetry was looked for, except any that an order of spins or orbitals brings, so the crystal may be unstable against one.", "The values with spin–orbit coupling rest on a further run, with no atom moved and the spins started along c. All the others leave it out.", "The hull is built from a list of measured and predicted phases of these elements, in the same method. Most of those were relaxed by a learned potential and then loosely by DFT, which in a few left the potential's cell as it was.", "The energies of the metals with a U, and of O₂, F₂ and Cl₂, each have a shift that is fitted to measured formation enthalpies.", "The density takes Pu's mass number as 244.", "A label such as K1 counts that element's sites, in the structure's order.", "The formation energy is relative to bcc Cs, bcc K, Pu's fitted energy and O₂'s fitted energy.", "Our list of phases has no other structure of this formula, so none was compared.", "The moments on plutonium are the spins alone, without the orbital moment, which opposes the spin and is usually as large or larger. The real moments on plutonium, and their order, may be quite different, or they may vanish.", "Plutonium has no stable isotope, so this crystal is radioactive.", "The formation energy isn't corrected for spin–orbit coupling.", "In our tests on NpO₂ and PuO₂, the gap in r²SCAN+U was 0.9 to 1.4 eV too narrow (against the measured gaps in McCleskey et al., J. Appl. Phys. 113, 013515, 2013).", "With spin–orbit coupling a gap in r²SCAN+U is usually too narrow, so it needn't be nearer the real one than the gap without.", "r²SCAN+U can choose the wrong magnetic order, or give one to a crystal that really has none."], "caution": "Some of these results are doubtful; see the notes after them.", "structure": {"cell": {"a": 7.001, "b": 12.221, "c": 6.353, "beta": 112.86}, "sites": [["Cs", "4g", 0, 0.1693, 0], ["K", "2c", 0, 0, 0.5], ["K", "4h", 0, 0.3496, 0.5], ["Pu", "2b", 0, 0.5, 0], ["O", "4i", 0.3266, 0, 0.1878], ["O", "8j", 0.1844, 0.3833, 0.2086]], "relaxed_in": "r²SCAN+U (U = 1 eV on Pu)", "before_relaxation": {"source": "a calculated one from the Alexandria database", "space_group": "C2/m", "cell": {"a": 7.038, "b": 12.411, "c": 6.473, "beta": 112.44}, "sites": [["Cs", "4g", 0, 0.1701, 0], ["K", "2c", 0, 0, 0.5], ["K", "4h", 0, 0.3544, 0.5], ["Pu", "2b", 0, 0.5, 0], ["O", "4i", 0.3236, 0, 0.1858], ["O", "8j", 0.1832, 0.3843, 0.2062]]}}, "values": {"formation_energy_eV_per_atom": -2.048, "energy_above_hull_meV_per_atom": 29, "band_gap_eV": 2.42, "gap_is_direct": false, "least_direct_gap_eV": 2.48, "density_g_per_cm3": 4.79, "volume_Å3_per_atom": 20.87, "magnetic_order": "ferromagnetic", "kind_of_order_is_decided_in_this_method": false, "net_moment_μB_per_formula_unit": 1.0, "band_gap_with_spin_orbit_eV": 1.97, "dimensions_of_bonding": 3, "is_polar": false, "nearest_neighbours_Å": {"Pu–O": 2.01, "K–O": 2.63, "Cs–O": 2.97}, "neighbours": {"Cs": "6 O (2 at 2.97, 2 at 2.99 and 2 at 3.05 Å)", "K1": "6 O (4 at 2.68 and 2 at 3.56 Å) [2 more O at 4.07 Å]", "K2": "4 O (2 at 2.63 and 2 at 2.67 Å) [KO₄, all to one side, with angles of 65, 91, 102 and 162°]", "Pu": "6 O (2 at 2.01 and 4 at 2.03 Å) [PuO₆ octahedron]", "O1": "1 Pu at 2.01 Å, 3 K (2 at 2.63 and 1 at 3.56 Å) and 2 Cs at 2.97 Å", "O2": "1 Pu at 2.03 Å, 2 K at 2.67 and 2.68 Å and 2 Cs at 2.99 and 3.05 Å"}, "shortest_distances_of_other_pairs_Å": {"K–Pu": 3.67, "K–K": 3.68, "Cs–K": 3.71}, "lowest_mixture_of_other_formulas": [{"formula": "K5PuO6", "space_group": "C2/m", "share_of_atoms": 0.6, "formation_energy_eV_per_atom": -2.103, "structure_is_from": "Alexandria"}, {"formula": "Cs5PuO6", "space_group": "C2/m", "share_of_atoms": 0.4, "formation_energy_eV_per_atom": -2.038, "structure_is_from": "Alexandria"}], "energy_above_that_mixture_meV_per_atom": 29}, "notes_on_the_results": {"notes": ["Another state ties with parallel spins, which are shown by convention.", "The lowest orders that were compared lie within 1 meV per magnetic atom of each other, so in this method the crystal would order only below about 10 K, if at all, unless other pairs of spins couple more strongly.", "The magnetic order is undecided, since the lowest states are too close to rank with confidence.", "Occupations of the f shells' natural orbitals, out of 1 for each spin, with U = 1 eV on Pu: Pu, majority 0.99, 0.52, 0.51, 0.50, 0.23 × 3 and minority 0.36, 0.34, 0.33, 0.20 × 3, 0.00. These 5f orbitals are found without spin–orbit coupling, which would mix them, so the real states are combinations of them.", "The electrons with a U may settle in several states, and this is the lowest that a search found in this cell.", "The band gap runs from the top of the valence bands at the zone-boundary point k = (0.5, 0.5, −0.5) in the minority spin to the bottom of the conduction bands at the zone-boundary point k = (0, 1, 0) in the other. The least direct gap within one spin lies at the zone-boundary point k = (0, 1, 0). Here k is in the reciprocal axes of the conventional cell."]}, "run_times": {"relaxation_and_ground_state": ["The learned potential PET-OMat, first guess at the structure, which DFT may not use (12 atoms): 7 s on 4 vCPUs (Intel Xeon).", "r²SCAN+U single point, 11 runs: from 14 s (12 atoms, 36 k-points, light settings) to 62 s (12 atoms, 36 k-points, spin-polarised) on 4 vCPUs (Intel Xeon), summing to 6.5 min.", "r²SCAN+U single point, 6 runs (spin-polarised): from 12 s (24 atoms, 18 k-points, light settings) to 76 s (12 atoms, 192 k-points) on 16 vCPUs (Intel Xeon), summing to 4.1 min.", "r²SCAN+U search for the lowest filling of the orbitals, 2 runs (12 atoms, 12 k-points, spin-polarised, light settings): 20 s to 2.0 min each on 4 vCPUs (Intel Xeon).", "r²SCAN+U relaxation (12 atoms, 36 k-points, spin-polarised, 7 steps): 53 s on 16 vCPUs (Intel Xeon).", "r²SCAN+U single point with band energies, 2 runs (12 atoms, 192 k-points, spin-polarised): 46 s (bands at 35 k-points) and 52 s (bands at 97 k-points) on 16 vCPUs (Intel Xeon).", "r²SCAN+U single point with band energies (12 atoms, 3×3×3 k-mesh, bands at 12 k-points, spin-polarised): 44 s on 4 vCPUs (Intel Xeon).", "r²SCAN+U+SOC single point with band energies, 2 runs (12 atoms, 3×3×3 k-mesh): 53 s (bands at 12 k-points) and 4.0 min (with a search for the band edges over many further k-points) on 16 vCPUs (Intel Xeon).", "Together these used 3.7 vCPU-hours."]}}